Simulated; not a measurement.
{"series": "On fluorinated monoclinic ZrO₂(-111), with 18.0 F per nm², one Zr atom takes one H after another", "what_changes": "their number", "about": "These values are gathered from the members' own records, and the series may have further members that aren't given here. A pair of members is compared in the methods that have both. The methods disagree on it if two put it in opposite orders, each by more than any stated margin, and it's otherwise too close to tell if one is within that margin. Signs are counted likewise. A percentage is null where the mean size is within the margin. Agreement between methods doesn't show that they're right.", "quantities": [{"quantity": "the energy to take up the last ligand from its acid, in eV", "methods_and_checks": ["A model of a step in thermal atomic layer etching. Materials and reagents are varied systematically, so this pair needn't be a known or workable etch. Each value is the energy of its equation's right side less the left, so a large positive one is a very unfavourable step. What isn't in square brackets is a gas. Each gas is the one written molecule, though some would condense or form dimers, as those of Al and Ga do strongly. Plane-wave PAW DFT, with no zero-point terms. Learned potentials proposed the structures, r²SCAN+rVV10 converged them, and any other method is a single point on those. RPBE has no dispersion term, so can put a state that dispersion binds, as it does a large adsorbed molecule, far too high. This sort missed our check against the temperatures at which chlorosilanes and TiCl₄ begin to etch fluoride powders, which tests only an order. Over 17 cases, the energy of an atom's whole removal from one flat face in r²SCAN+rVV10 put 28 of 38 like pairs (74%) in the measured order, where the mark was 75% and chance gives 50%. Those cases rest on seven slabs, and no other ligand or sort of surface was tested. With two or more ligands on the atom, one search alone can miss a far lower form. "], "members": [{"member": "1", "note": "[surface] + H₂ → [Zr with 1 H] + HF. It starts from a rebuilt surface, 0.85 eV below the prepared one in r²SCAN+rVV10, in which the Zr atom has already come out onto the surface, 6.4 Å from its site, and has 6 F as neighbours. An O and an F have also traded sites 8 Å from that atom, which gives 0.2 eV of that gain. With 1 H, 1 of the surface's own O has changed site. That state's energy includes this, on which the methods can differ much. With 1 H, the Zr atom has sunk back towards the slab, which undoes part of the rebuilding. The whole face can rebuild to a lower form. Its own record lists a doubt.", "r²SCAN+rVV10": 1.9, "HSE06-D3(BJ)": 1.86, "rev-vdW-DF2": 2.22, "RPBE": 3.6, "ωB97M-V": 1.89}, {"member": "2", "note": "[Zr with 1 H] + H₂ → [Zr with 2 H] + HF. It starts from a rebuilt surface, 0.85 eV below the prepared one in r²SCAN+rVV10, in which the Zr atom has already come out onto the surface, 6.4 Å from its site, and has 6 F as neighbours. An O and an F have also traded sites 8 Å from that atom, which gives 0.2 eV of that gain. With 1 H, 1 of the surface's own O has changed site. That state's energy includes this, on which the methods can differ much. With 1 H, the Zr atom has sunk back towards the slab, which undoes part of the rebuilding. With 2 H, a form with a ligand on a neighbouring atom may lie lower. With 2 H, 1 of the surface's own O has changed site. That state's energy includes this, on which the methods can differ much. With 2 H, the Zr atom has sunk back towards the slab, which undoes part of the rebuilding. The whole face can rebuild to a lower form. Its own record lists a doubt.", "r²SCAN+rVV10": 1.93, "HSE06-D3(BJ)": 1.54, "rev-vdW-DF2": 1.68, "RPBE": 1.28, "ωB97M-V": 1.87}, {"member": "3", "note": "[Zr with 2 H] + H₂ → [Zr with 3 H] + HF. It starts from a rebuilt surface, 0.85 eV below the prepared one in r²SCAN+rVV10, in which the Zr atom has already come out onto the surface, 6.4 Å from its site, and has 6 F as neighbours. An O and an F have also traded sites 8 Å from that atom, which gives 0.2 eV of that gain. With 2 H, a form with a ligand on a neighbouring atom may lie lower. With 2 H, 1 of the surface's own O has changed site. That state's energy includes this, on which the methods can differ much. With 2 H, the Zr atom has sunk back towards the slab, which undoes part of the rebuilding. With 3 H, a form with a ligand on a neighbouring atom may lie lower. With 3 H, 1 H lies under the surface, and no way there was calculated. So that state's energy isn't that of binding on top. With 3 H, 2 of the surface's own O have changed site. That state's energy includes this, on which the methods can differ much. With 3 H, the Zr atom has sunk back towards the slab, which undoes part of the rebuilding. The whole face can rebuild to a lower form. Its own record lists a doubt.", "r²SCAN+rVV10": 2.13, "HSE06-D3(BJ)": 1.79, "rev-vdW-DF2": 1.96, "RPBE": 1.68, "ωB97M-V": 2.05}, {"member": "4", "note": "[Zr with 3 H] + H₂ → [Zr with 4 H] + HF. It starts from a rebuilt surface, 0.85 eV below the prepared one in r²SCAN+rVV10, in which the Zr atom has already come out onto the surface, 6.4 Å from its site, and has 6 F as neighbours. An O and an F have also traded sites 8 Å from that atom, which gives 0.2 eV of that gain. With 3 H, a form with a ligand on a neighbouring atom may lie lower. With 3 H, 1 H lies under the surface, and no way there was calculated. So that state's energy isn't that of binding on top. With 3 H, 2 of the surface's own O have changed site. That state's energy includes this, on which the methods can differ much. With 3 H, the Zr atom has sunk back towards the slab, which undoes part of the rebuilding. With 4 H, a form with a ligand on a neighbouring atom may lie lower. With 4 H, 1 H lies under the surface, and no way there was calculated. So that state's energy isn't that of binding on top. With 4 H, 2 of the surface's own O have changed site. That state's energy includes this, on which the methods can differ much. With 4 H, the Zr atom has sunk back towards the slab, which undoes part of the rebuilding. The whole face can rebuild to a lower form. Its own record lists a doubt.", "r²SCAN+rVV10": 2.13, "HSE06-D3(BJ)": 1.91, "rev-vdW-DF2": 2.09, "RPBE": 2.0, "ωB97M-V": 1.98}], "agreement": {"margin": 0.03, "all methods but RPBE": {"on_each_member's_sign": {"agree": 4, "disagree": 0}, "on_each_pair's_order": {"agree": 2, "disagree": 3, "too_close_to_tell": 1}}, "all methods": {"on_each_member's_sign": {"agree": 4, "disagree": 0}, "on_each_pair's_order": {"agree": 2, "disagree": 3, "too_close_to_tell": 1}}, "HSE06-D3(BJ) against r²SCAN+rVV10": {"on_each_member's_sign": {"agree": 4, "disagree": 0}, "on_each_pair's_order": {"agree": 3, "disagree": 1, "too_close_to_tell": 2}, "mean_difference": -0.247, "mean_absolute_difference_as_percent_of_the_mean_size": 12.2, "mean_absolute_difference_in_changes_between_members_as_percent_of_their_mean_size": 131.5}, "rev-vdW-DF2 against r²SCAN+rVV10": {"on_each_member's_sign": {"agree": 4, "disagree": 0}, "on_each_pair's_order": {"agree": 2, "disagree": 2, "too_close_to_tell": 2}, "mean_difference": -0.035, "mean_absolute_difference_as_percent_of_the_mean_size": 9.6, "mean_absolute_difference_in_changes_between_members_as_percent_of_their_mean_size": 206.7}, "ωB97M-V against r²SCAN+rVV10": {"on_each_member's_sign": {"agree": 4, "disagree": 0}, "on_each_pair's_order": {"agree": 4, "disagree": 0, "too_close_to_tell": 2}, "mean_difference": -0.075, "mean_absolute_difference_as_percent_of_the_mean_size": 3.7, "mean_absolute_difference_in_changes_between_members_as_percent_of_their_mean_size": 49.4}, "RPBE against r²SCAN+rVV10": {"on_each_member's_sign": {"agree": 4, "disagree": 0}, "on_each_pair's_order": {"agree": 2, "disagree": 2, "too_close_to_tell": 2}, "mean_difference": 0.118, "mean_absolute_difference_as_percent_of_the_mean_size": 36.2, "mean_absolute_difference_in_changes_between_members_as_percent_of_their_mean_size": 828.1}}}, {"quantity": "the energy for the atom to leave with its ligands, in eV", "methods_and_checks": ["A model of a step in thermal atomic layer etching. Materials and reagents are varied systematically, so this pair needn't be a known or workable etch. Each value is the energy of its equation's right side less the left, so a large positive one is a very unfavourable step. What isn't in square brackets is a gas. Each gas is the one written molecule, though some would condense or form dimers, as those of Al and Ga do strongly. Plane-wave PAW DFT, with no zero-point terms. Learned potentials proposed the structures, r²SCAN+rVV10 converged them, and any other method is a single point on those. RPBE has no dispersion term, so can put a state that dispersion binds, as it does a large adsorbed molecule, far too high. This sort missed our check against the temperatures at which chlorosilanes and TiCl₄ begin to etch fluoride powders, which tests only an order. Over 17 cases, the energy of an atom's whole removal from one flat face in r²SCAN+rVV10 put 28 of 38 like pairs (74%) in the measured order, where the mark was 75% and chance gives 50%. Those cases rest on seven slabs, and no other ligand or sort of surface was tested. With two or more ligands on the atom, one search alone can miss a far lower form. "], "members": [{"member": "1", "note": "[Zr with 1 H] → [vacancy] + ZrHF₃. It starts from a rebuilt surface, 0.85 eV below the prepared one in r²SCAN+rVV10, in which the Zr atom has already come out onto the surface, 6.4 Å from its site, and has 6 F as neighbours. An O and an F have also traded sites 8 Å from that atom, which gives 0.2 eV of that gain. With 1 H, 1 of the surface's own O has changed site. That state's energy includes this, on which the methods can differ much. With 1 H, the Zr atom has sunk back towards the slab, which undoes part of the rebuilding. The whole face can rebuild to a lower form. Its own record lists a doubt.", "r²SCAN+rVV10": 3.01, "HSE06-D3(BJ)": 2.67, "rev-vdW-DF2": 2.08, "RPBE": -0.6, "ωB97M-V": 2.93}, {"member": "2", "note": "[Zr with 2 H] → [vacancy] + ZrH₂F₂. It starts from a rebuilt surface, 0.85 eV below the prepared one in r²SCAN+rVV10, in which the Zr atom has already come out onto the surface, 6.4 Å from its site, and has 6 F as neighbours. An O and an F have also traded sites 8 Å from that atom, which gives 0.2 eV of that gain. With 2 H, a form with a ligand on a neighbouring atom may lie lower. With 2 H, 1 of the surface's own O has changed site. That state's energy includes this, on which the methods can differ much. With 2 H, the Zr atom has sunk back towards the slab, which undoes part of the rebuilding. The whole face can rebuild to a lower form. Its own record lists a doubt.", "r²SCAN+rVV10": 3.46, "HSE06-D3(BJ)": 3.32, "rev-vdW-DF2": 2.75, "RPBE": 0.36, "ωB97M-V": 3.31}, {"member": "3", "note": "[Zr with 3 H] → [vacancy] + ZrH₃F. It starts from a rebuilt surface, 0.85 eV below the prepared one in r²SCAN+rVV10, in which the Zr atom has already come out onto the surface, 6.4 Å from its site, and has 6 F as neighbours. An O and an F have also traded sites 8 Å from that atom, which gives 0.2 eV of that gain. With 3 H, a form with a ligand on a neighbouring atom may lie lower. With 3 H, 1 H lies under the surface, and no way there was calculated. So that state's energy isn't that of binding on top. With 3 H, 2 of the surface's own O have changed site. That state's energy includes this, on which the methods can differ much. With 3 H, the Zr atom has sunk back towards the slab, which undoes part of the rebuilding. The whole face can rebuild to a lower form. Its own record lists a doubt.", "r²SCAN+rVV10": 3.81, "HSE06-D3(BJ)": 3.83, "rev-vdW-DF2": 3.24, "RPBE": 1.02, "ωB97M-V": 3.61}, {"member": "4", "note": "[Zr with 4 H] → [vacancy] + ZrH₄. It starts from a rebuilt surface, 0.85 eV below the prepared one in r²SCAN+rVV10, in which the Zr atom has already come out onto the surface, 6.4 Å from its site, and has 6 F as neighbours. An O and an F have also traded sites 8 Å from that atom, which gives 0.2 eV of that gain. With 4 H, a form with a ligand on a neighbouring atom may lie lower. With 4 H, 1 H lies under the surface, and no way there was calculated. So that state's energy isn't that of binding on top. With 4 H, 2 of the surface's own O have changed site. That state's energy includes this, on which the methods can differ much. With 4 H, the Zr atom has sunk back towards the slab, which undoes part of the rebuilding. The whole face can rebuild to a lower form. Its own record lists a doubt.", "r²SCAN+rVV10": 4.26, "HSE06-D3(BJ)": 4.31, "rev-vdW-DF2": 3.71, "RPBE": 1.46, "ωB97M-V": 4.09}], "agreement": {"margin": 0.03, "all methods but RPBE": {"on_each_member's_sign": {"agree": 4, "disagree": 0}, "on_each_pair's_order": {"agree": 6, "disagree": 0}}, "all methods": {"on_each_member's_sign": {"agree": 3, "disagree": 1}, "on_each_pair's_order": {"agree": 6, "disagree": 0}}, "HSE06-D3(BJ) against r²SCAN+rVV10": {"on_each_member's_sign": {"agree": 4, "disagree": 0}, "on_each_pair's_order": {"agree": 6, "disagree": 0}, "mean_difference": -0.103, "mean_absolute_difference_as_percent_of_the_mean_size": 3.8, "mean_absolute_difference_in_changes_between_members_as_percent_of_their_mean_size": 32.4}, "rev-vdW-DF2 against r²SCAN+rVV10": {"on_each_member's_sign": {"agree": 4, "disagree": 0}, "on_each_pair's_order": {"agree": 6, "disagree": 0}, "mean_difference": -0.69, "mean_absolute_difference_as_percent_of_the_mean_size": 19.0, "mean_absolute_difference_in_changes_between_members_as_percent_of_their_mean_size": 31.2}, "ωB97M-V against r²SCAN+rVV10": {"on_each_member's_sign": {"agree": 4, "disagree": 0}, "on_each_pair's_order": {"agree": 6, "disagree": 0}, "mean_difference": -0.15, "mean_absolute_difference_as_percent_of_the_mean_size": 4.1, "mean_absolute_difference_in_changes_between_members_as_percent_of_their_mean_size": 9.3}, "RPBE against r²SCAN+rVV10": {"on_each_member's_sign": {"agree": 3, "disagree": 1}, "on_each_pair's_order": {"agree": 6, "disagree": 0}, "mean_difference": -3.08, "mean_absolute_difference_as_percent_of_the_mean_size": 84.6, "mean_absolute_difference_in_changes_between_members_as_percent_of_their_mean_size": 67.3}}}, {"quantity": "the energy of the whole removal from this site, in eV", "methods_and_checks": ["A model of a step in thermal atomic layer etching. Materials and reagents are varied systematically, so this pair needn't be a known or workable etch. Each value is the energy of its equation's right side less the left, so a large positive one is a very unfavourable step. What isn't in square brackets is a gas. Each gas is the one written molecule, though some would condense or form dimers, as those of Al and Ga do strongly. Plane-wave PAW DFT, with no zero-point terms. Learned potentials proposed the structures, r²SCAN+rVV10 converged them, and any other method is a single point on those. RPBE has no dispersion term, so can put a state that dispersion binds, as it does a large adsorbed molecule, far too high. This sort missed our check against the temperatures at which chlorosilanes and TiCl₄ begin to etch fluoride powders, which tests only an order. Over 17 cases, the energy of an atom's whole removal from one flat face in r²SCAN+rVV10 put 28 of 38 like pairs (74%) in the measured order, where the mark was 75% and chance gives 50%. Those cases rest on seven slabs, and no other ligand or sort of surface was tested. With two or more ligands on the atom, one search alone can miss a far lower form. "], "members": [{"member": "1", "note": "[surface] + H₂ → [vacancy] + ZrHF₃ + HF. It starts from a rebuilt surface, 0.85 eV below the prepared one in r²SCAN+rVV10, in which the Zr atom has already come out onto the surface, 6.4 Å from its site, and has 6 F as neighbours. An O and an F have also traded sites 8 Å from that atom, which gives 0.2 eV of that gain. The whole face can rebuild to a lower form. Its own record lists a doubt.", "r²SCAN+rVV10": 4.91, "HSE06-D3(BJ)": 4.53, "rev-vdW-DF2": 4.3, "RPBE": 3.0, "ωB97M-V": 4.82}, {"member": "2", "note": "[surface] + 2 H₂ → [vacancy] + ZrH₂F₂ + 2 HF. It starts from a rebuilt surface, 0.85 eV below the prepared one in r²SCAN+rVV10, in which the Zr atom has already come out onto the surface, 6.4 Å from its site, and has 6 F as neighbours. An O and an F have also traded sites 8 Å from that atom, which gives 0.2 eV of that gain. The whole face can rebuild to a lower form. Its own record lists a doubt.", "r²SCAN+rVV10": 7.29, "HSE06-D3(BJ)": 6.72, "rev-vdW-DF2": 6.65, "RPBE": 5.24, "ωB97M-V": 7.07}, {"member": "3", "note": "[surface] + 3 H₂ → [vacancy] + ZrH₃F + 3 HF. It starts from a rebuilt surface, 0.85 eV below the prepared one in r²SCAN+rVV10, in which the Zr atom has already come out onto the surface, 6.4 Å from its site, and has 6 F as neighbours. An O and an F have also traded sites 8 Å from that atom, which gives 0.2 eV of that gain. The whole face can rebuild to a lower form. Its own record lists a doubt.", "r²SCAN+rVV10": 9.76, "HSE06-D3(BJ)": 9.01, "rev-vdW-DF2": 9.1, "RPBE": 7.57, "ωB97M-V": 9.42}, {"member": "4", "note": "[surface] + 4 H₂ → [vacancy] + ZrH₄ + 4 HF. It starts from a rebuilt surface, 0.85 eV below the prepared one in r²SCAN+rVV10, in which the Zr atom has already come out onto the surface, 6.4 Å from its site, and has 6 F as neighbours. An O and an F have also traded sites 8 Å from that atom, which gives 0.2 eV of that gain. The whole face can rebuild to a lower form. Its own record lists a doubt.", "r²SCAN+rVV10": 12.35, "HSE06-D3(BJ)": 11.4, "rev-vdW-DF2": 11.65, "RPBE": 10.01, "ωB97M-V": 11.88}], "agreement": {"margin": 0.03, "all methods but RPBE": {"on_each_member's_sign": {"agree": 4, "disagree": 0}, "on_each_pair's_order": {"agree": 6, "disagree": 0}}, "all methods": {"on_each_member's_sign": {"agree": 4, "disagree": 0}, "on_each_pair's_order": {"agree": 6, "disagree": 0}}, "HSE06-D3(BJ) against r²SCAN+rVV10": {"on_each_member's_sign": {"agree": 4, "disagree": 0}, "on_each_pair's_order": {"agree": 6, "disagree": 0}, "mean_difference": -0.662, "mean_absolute_difference_as_percent_of_the_mean_size": 7.7, "mean_absolute_difference_in_changes_between_members_as_percent_of_their_mean_size": 7.6}, "rev-vdW-DF2 against r²SCAN+rVV10": {"on_each_member's_sign": {"agree": 4, "disagree": 0}, "on_each_pair's_order": {"agree": 6, "disagree": 0}, "mean_difference": -0.652, "mean_absolute_difference_as_percent_of_the_mean_size": 7.6, "mean_absolute_difference_in_changes_between_members_as_percent_of_their_mean_size": 1.2}, "ωB97M-V against r²SCAN+rVV10": {"on_each_member's_sign": {"agree": 4, "disagree": 0}, "on_each_pair's_order": {"agree": 6, "disagree": 0}, "mean_difference": -0.28, "mean_absolute_difference_as_percent_of_the_mean_size": 3.3, "mean_absolute_difference_in_changes_between_members_as_percent_of_their_mean_size": 5.1}, "RPBE against r²SCAN+rVV10": {"on_each_member's_sign": {"agree": 4, "disagree": 0}, "on_each_pair's_order": {"agree": 6, "disagree": 0}, "mean_difference": -2.12, "mean_absolute_difference_as_percent_of_the_mean_size": 24.7, "mean_absolute_difference_in_changes_between_members_as_percent_of_their_mean_size": 5.8}}}, {"quantity": "the energy to take up the last ligand from another reagent, in eV", "methods_and_checks": ["A model of a step in thermal atomic layer etching. Materials and reagents are varied systematically, so this pair needn't be a known or workable etch. Each value is the energy of its equation's right side less the left, so a large positive one is a very unfavourable step. What isn't in square brackets is a gas. Each gas is the one written molecule, though some would condense or form dimers, as those of Al and Ga do strongly. Plane-wave PAW DFT, with no zero-point terms. Learned potentials proposed the structures, r²SCAN+rVV10 converged them, and any other method is a single point on those. RPBE has no dispersion term, so can put a state that dispersion binds, as it does a large adsorbed molecule, far too high. This sort missed our check against the temperatures at which chlorosilanes and TiCl₄ begin to etch fluoride powders, which tests only an order. Over 17 cases, the energy of an atom's whole removal from one flat face in r²SCAN+rVV10 put 28 of 38 like pairs (74%) in the measured order, where the mark was 75% and chance gives 50%. Those cases rest on seven slabs, and no other ligand or sort of surface was tested. With two or more ligands on the atom, one search alone can miss a far lower form. "], "members": [{"member": "1", "note": "[surface] + SiH₄ → [Zr with 1 H] + SiH₃F. It starts from a rebuilt surface, 0.85 eV below the prepared one in r²SCAN+rVV10, in which the Zr atom has already come out onto the surface, 6.4 Å from its site, and has 6 F as neighbours. An O and an F have also traded sites 8 Å from that atom, which gives 0.2 eV of that gain. With 1 H, 1 of the surface's own O has changed site. That state's energy includes this, on which the methods can differ much. With 1 H, the Zr atom has sunk back towards the slab, which undoes part of the rebuilding. The whole face can rebuild to a lower form. Its own record lists a doubt.", "r²SCAN+rVV10": 0.74, "HSE06-D3(BJ)": 0.86, "rev-vdW-DF2": 1.12, "RPBE": 2.62, "ωB97M-V": 0.78}, {"member": "2", "note": "[Zr with 1 H] + SiH₄ → [Zr with 2 H] + SiH₃F. It starts from a rebuilt surface, 0.85 eV below the prepared one in r²SCAN+rVV10, in which the Zr atom has already come out onto the surface, 6.4 Å from its site, and has 6 F as neighbours. An O and an F have also traded sites 8 Å from that atom, which gives 0.2 eV of that gain. With 1 H, 1 of the surface's own O has changed site. That state's energy includes this, on which the methods can differ much. With 1 H, the Zr atom has sunk back towards the slab, which undoes part of the rebuilding. With 2 H, a form with a ligand on a neighbouring atom may lie lower. With 2 H, 1 of the surface's own O has changed site. That state's energy includes this, on which the methods can differ much. With 2 H, the Zr atom has sunk back towards the slab, which undoes part of the rebuilding. The whole face can rebuild to a lower form. Its own record lists a doubt.", "r²SCAN+rVV10": 0.77, "HSE06-D3(BJ)": 0.54, "rev-vdW-DF2": 0.58, "RPBE": 0.3, "ωB97M-V": 0.77}, {"member": "3", "note": "[Zr with 2 H] + SiH₄ → [Zr with 3 H] + SiH₃F. It starts from a rebuilt surface, 0.85 eV below the prepared one in r²SCAN+rVV10, in which the Zr atom has already come out onto the surface, 6.4 Å from its site, and has 6 F as neighbours. An O and an F have also traded sites 8 Å from that atom, which gives 0.2 eV of that gain. With 2 H, a form with a ligand on a neighbouring atom may lie lower. With 2 H, 1 of the surface's own O has changed site. That state's energy includes this, on which the methods can differ much. With 2 H, the Zr atom has sunk back towards the slab, which undoes part of the rebuilding. With 3 H, a form with a ligand on a neighbouring atom may lie lower. With 3 H, 1 H lies under the surface, and no way there was calculated. So that state's energy isn't that of binding on top. With 3 H, 2 of the surface's own O have changed site. That state's energy includes this, on which the methods can differ much. With 3 H, the Zr atom has sunk back towards the slab, which undoes part of the rebuilding. The whole face can rebuild to a lower form. Its own record lists a doubt.", "r²SCAN+rVV10": 0.97, "HSE06-D3(BJ)": 0.79, "rev-vdW-DF2": 0.86, "RPBE": 0.7, "ωB97M-V": 0.95}, {"member": "4", "note": "[Zr with 3 H] + SiH₄ → [Zr with 4 H] + SiH₃F. It starts from a rebuilt surface, 0.85 eV below the prepared one in r²SCAN+rVV10, in which the Zr atom has already come out onto the surface, 6.4 Å from its site, and has 6 F as neighbours. An O and an F have also traded sites 8 Å from that atom, which gives 0.2 eV of that gain. With 3 H, a form with a ligand on a neighbouring atom may lie lower. With 3 H, 1 H lies under the surface, and no way there was calculated. So that state's energy isn't that of binding on top. With 3 H, 2 of the surface's own O have changed site. That state's energy includes this, on which the methods can differ much. With 3 H, the Zr atom has sunk back towards the slab, which undoes part of the rebuilding. With 4 H, a form with a ligand on a neighbouring atom may lie lower. With 4 H, 1 H lies under the surface, and no way there was calculated. So that state's energy isn't that of binding on top. With 4 H, 2 of the surface's own O have changed site. That state's energy includes this, on which the methods can differ much. With 4 H, the Zr atom has sunk back towards the slab, which undoes part of the rebuilding. The whole face can rebuild to a lower form. Its own record lists a doubt.", "r²SCAN+rVV10": 0.98, "HSE06-D3(BJ)": 0.91, "rev-vdW-DF2": 0.99, "RPBE": 1.03, "ωB97M-V": 0.88}], "agreement": {"margin": 0.03, "all methods but RPBE": {"on_each_member's_sign": {"agree": 4, "disagree": 0}, "on_each_pair's_order": {"agree": 2, "disagree": 3, "too_close_to_tell": 1}}, "all methods": {"on_each_member's_sign": {"agree": 4, "disagree": 0}, "on_each_pair's_order": {"agree": 2, "disagree": 3, "too_close_to_tell": 1}}, "HSE06-D3(BJ) against r²SCAN+rVV10": {"on_each_member's_sign": {"agree": 4, "disagree": 0}, "on_each_pair's_order": {"agree": 3, "disagree": 1, "too_close_to_tell": 2}, "mean_difference": -0.09, "mean_absolute_difference_as_percent_of_the_mean_size": 17.3, "mean_absolute_difference_in_changes_between_members_as_percent_of_their_mean_size": 126.1}, "rev-vdW-DF2 against r²SCAN+rVV10": {"on_each_member's_sign": {"agree": 4, "disagree": 0}, "on_each_pair's_order": {"agree": 2, "disagree": 2, "too_close_to_tell": 2}, "mean_difference": 0.0225, "mean_absolute_difference_as_percent_of_the_mean_size": 19.9, "mean_absolute_difference_in_changes_between_members_as_percent_of_their_mean_size": 198.9}, "ωB97M-V against r²SCAN+rVV10": {"on_each_member's_sign": {"agree": 4, "disagree": 0}, "on_each_pair's_order": {"agree": 4, "disagree": 0, "too_close_to_tell": 2}, "mean_difference": -0.02, "mean_absolute_difference_as_percent_of_the_mean_size": 4.6, "mean_absolute_difference_in_changes_between_members_as_percent_of_their_mean_size": 47.8}, "RPBE against r²SCAN+rVV10": {"on_each_member's_sign": {"agree": 4, "disagree": 0}, "on_each_pair's_order": {"agree": 2, "disagree": 2, "too_close_to_tell": 2}, "mean_difference": 0.298, "mean_absolute_difference_as_percent_of_the_mean_size": 77.2, "mean_absolute_difference_in_changes_between_members_as_percent_of_their_mean_size": 801.1}}}, {"quantity": "the energy of the whole removal from this site by that reagent, in eV", "methods_and_checks": ["A model of a step in thermal atomic layer etching. Materials and reagents are varied systematically, so this pair needn't be a known or workable etch. Each value is the energy of its equation's right side less the left, so a large positive one is a very unfavourable step. What isn't in square brackets is a gas. Each gas is the one written molecule, though some would condense or form dimers, as those of Al and Ga do strongly. Plane-wave PAW DFT, with no zero-point terms. Learned potentials proposed the structures, r²SCAN+rVV10 converged them, and any other method is a single point on those. RPBE has no dispersion term, so can put a state that dispersion binds, as it does a large adsorbed molecule, far too high. This sort missed our check against the temperatures at which chlorosilanes and TiCl₄ begin to etch fluoride powders, which tests only an order. Over 17 cases, the energy of an atom's whole removal from one flat face in r²SCAN+rVV10 put 28 of 38 like pairs (74%) in the measured order, where the mark was 75% and chance gives 50%. Those cases rest on seven slabs, and no other ligand or sort of surface was tested. With two or more ligands on the atom, one search alone can miss a far lower form. "], "members": [{"member": "1", "note": "[surface] + SiH₄ → [vacancy] + ZrHF₃ + SiH₃F. It starts from a rebuilt surface, 0.85 eV below the prepared one in r²SCAN+rVV10, in which the Zr atom has already come out onto the surface, 6.4 Å from its site, and has 6 F as neighbours. An O and an F have also traded sites 8 Å from that atom, which gives 0.2 eV of that gain. The whole face can rebuild to a lower form. Its own record lists a doubt.", "r²SCAN+rVV10": 3.75, "HSE06-D3(BJ)": 3.53, "rev-vdW-DF2": 3.2, "RPBE": 2.02, "ωB97M-V": 3.72}, {"member": "2", "note": "[surface] + 2 SiH₄ → [vacancy] + ZrH₂F₂ + 2 SiH₃F. It starts from a rebuilt surface, 0.85 eV below the prepared one in r²SCAN+rVV10, in which the Zr atom has already come out onto the surface, 6.4 Å from its site, and has 6 F as neighbours. An O and an F have also traded sites 8 Å from that atom, which gives 0.2 eV of that gain. The whole face can rebuild to a lower form. Its own record lists a doubt.", "r²SCAN+rVV10": 4.97, "HSE06-D3(BJ)": 4.72, "rev-vdW-DF2": 4.44, "RPBE": 3.29, "ωB97M-V": 4.86}, {"member": "3", "note": "[surface] + 3 SiH₄ → [vacancy] + ZrH₃F + 3 SiH₃F. It starts from a rebuilt surface, 0.85 eV below the prepared one in r²SCAN+rVV10, in which the Zr atom has already come out onto the surface, 6.4 Å from its site, and has 6 F as neighbours. An O and an F have also traded sites 8 Å from that atom, which gives 0.2 eV of that gain. The whole face can rebuild to a lower form. Its own record lists a doubt.", "r²SCAN+rVV10": 6.29, "HSE06-D3(BJ)": 6.02, "rev-vdW-DF2": 5.79, "RPBE": 4.65, "ωB97M-V": 6.12}, {"member": "4", "note": "[surface] + 4 SiH₄ → [vacancy] + ZrH₄ + 4 SiH₃F. It starts from a rebuilt surface, 0.85 eV below the prepared one in r²SCAN+rVV10, in which the Zr atom has already come out onto the surface, 6.4 Å from its site, and has 6 F as neighbours. An O and an F have also traded sites 8 Å from that atom, which gives 0.2 eV of that gain. The whole face can rebuild to a lower form. Its own record lists a doubt.", "r²SCAN+rVV10": 7.72, "HSE06-D3(BJ)": 7.41, "rev-vdW-DF2": 7.25, "RPBE": 6.12, "ωB97M-V": 7.47}], "agreement": {"margin": 0.03, "all methods but RPBE": {"on_each_member's_sign": {"agree": 4, "disagree": 0}, "on_each_pair's_order": {"agree": 6, "disagree": 0}}, "all methods": {"on_each_member's_sign": {"agree": 4, "disagree": 0}, "on_each_pair's_order": {"agree": 6, "disagree": 0}}, "HSE06-D3(BJ) against r²SCAN+rVV10": {"on_each_member's_sign": {"agree": 4, "disagree": 0}, "on_each_pair's_order": {"agree": 6, "disagree": 0}, "mean_difference": -0.263, "mean_absolute_difference_as_percent_of_the_mean_size": 4.6, "mean_absolute_difference_in_changes_between_members_as_percent_of_their_mean_size": 2.2}, "rev-vdW-DF2 against r²SCAN+rVV10": {"on_each_member's_sign": {"agree": 4, "disagree": 0}, "on_each_pair's_order": {"agree": 6, "disagree": 0}, "mean_difference": -0.512, "mean_absolute_difference_as_percent_of_the_mean_size": 9.0, "mean_absolute_difference_in_changes_between_members_as_percent_of_their_mean_size": 2.0}, "ωB97M-V against r²SCAN+rVV10": {"on_each_member's_sign": {"agree": 4, "disagree": 0}, "on_each_pair's_order": {"agree": 6, "disagree": 0}, "mean_difference": -0.14, "mean_absolute_difference_as_percent_of_the_mean_size": 2.5, "mean_absolute_difference_in_changes_between_members_as_percent_of_their_mean_size": 5.4}, "RPBE against r²SCAN+rVV10": {"on_each_member's_sign": {"agree": 4, "disagree": 0}, "on_each_pair's_order": {"agree": 6, "disagree": 0}, "mean_difference": -1.66, "mean_absolute_difference_as_percent_of_the_mean_size": 29.3, "mean_absolute_difference_in_changes_between_members_as_percent_of_their_mean_size": 3.3}}}]}